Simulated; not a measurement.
{"formula": "KFePO4", "space_group": "P2_1/c", "property": "orbital make-up of the electronic states", "method": {"name": "r²SCAN+U (U = 2.5 eV on Fe), with Löwdin's projections of the states", "program": "our DFT code", "known_error": "In our tests on eleven compounds of Cr to Ni, VASP's U, which acts on other orbitals than our DFT code's, gave the d states 1 to 9 points more of the valence edge, in one made the lowest empty state another band's, and moved the d states' centre up by up to 0.4 eV and the anion's p down by up to 0.6 in the five where those were compared, while another choice of orbitals often changes a share by 10 to 60% of itself."}, "notes": ["Our DFT code projects the states on free atoms' orbitals, made orthogonal by Löwdin's method, and our own script averages over energy, so counts and shares are approximate.", "A shell's centre is the mean energy of the middle 80% of its filled states, over all its element's atoms, and its marks are the means around their 10% and 90% points. Its count includes its share of the bonds, so a formally empty shell has one too.", "What a shell has below the lowest energy that is counted, as in the 2s bands of N, O and F, is left out, so its count can be short.", "Energies are from the valence-band top, and states are counted down to −12 eV, or −17 for K 3p. A shell may have gaps between its marks, so its centre is a mean and needn't be a level. Weight in a distant band can pull a mark far out, and the centre too.", "The U lowers the filled states of the shell that it acts on and raises the empty ones, so these figures depend on its size.", "The shares of the highest filled and the lowest empty state are means over any states that are degenerate with them. Those within 0.3 eV can differ, since a flatter band nearby can outweigh that state.", "The rest of the states lies in shells that aren't named, such as most elements' outer s, or in no orbital, as between the atoms. At the lowest empty state it is so large that the named shells are a poor description. Most metals' empty p shells aren't projected on, so their neighbours' counts and shares take in part of that weight.", "The remaining notes are on the crystal's structure and ground state.", "In our tests on oxides, the gap in r²SCAN with a U missed measured ones by 0.5 eV on average, and was about as often too wide as too narrow.", "r²SCAN+U can choose the wrong magnetic order, or give one to a crystal that really has none."], "caution": "The crystal's structure or ground state is in some doubt; see the notes after the results.", "structure": {"cell": {"a": 9.632, "b": 8.683, "c": 11.035, "beta": 116.62}, "sites": [["K", "4e", 0.0323, 0.0041, 0.3422], ["K", "4e", 0.437, 0.5262, 0.1735], ["Fe", "4e", 0.1498, 0.6278, 0.5594], ["Fe", "4e", 0.3486, 0.1526, 0.9563], ["P", "4e", 0.1946, 0.191, 0.1491], ["P", "4e", 0.3017, 0.7179, 0.371], ["O", "4e", 0.0391, 0.1073, 0.1171], ["O", "4e", 0.1699, 0.1566, 0.5768], ["O", "4e", 0.185, 0.7082, 0.7371], ["O", "4e", 0.2631, 0.7286, 0.9854], ["O", "4e", 0.2827, 0.0742, 0.0982], ["O", "4e", 0.2867, 0.5413, 0.3524], ["O", "4e", 0.29, 0.2014, 0.3041], ["O", "4e", 0.4689, 0.7336, 0.9029]], "relaxed_in": "r²SCAN+U (U = 2.5 eV on Fe)", "starting_structure": "a calculated one from the Materials Project"}, "values": {"filled_shells": {"K 3p": {"electrons_per_atom": 6.0, "centre_eV": -12.77, "lower_mark_eV": -12.9, "upper_mark_eV": -12.7}, "Fe 3d": {"electrons_per_atom": 6.2, "centre_eV": -3.43, "lower_mark_eV": -6.3, "upper_mark_eV": -0.5}, "P 3p": {"electrons_per_atom": 1.1, "centre_eV": -6.47, "lower_mark_eV": -7.4, "upper_mark_eV": -3.8}, "O 2p": {"electrons_per_atom": 5.1, "centre_eV": -4.27, "lower_mark_eV": -7.6, "upper_mark_eV": -2.0}}, "shares_within_0.3_eV_of_the_valence_band_top_percent": {"Fe 3d": 88, "O 2p": 9, "the rest": 3}, "shares_within_0.3_eV_of_the_conduction_band_bottom_percent": {"Fe 3d": 90, "O 2p": 5, "P 3p": 1, "the rest": 5}, "shares_of_the_highest_filled_state_percent": {"Fe 3d": 88, "O 2p": 11, "the rest": 1}, "shares_of_the_lowest_empty_state_percent": {"Fe 3d": 28, "O 2p": 3, "P 3p": 1, "the rest": 68}}, "ground_state": {"method": "r²SCAN+U", "program": "our DFT code", "energy_above_hull_meV_per_atom": 0, "magnetic_order": "ferrimagnetic"}, "notes_on_the_results": {"notes": ["The highest energy at which K 3p holds most of the states is −12.59 eV, and the next band begins 2.85 eV above that.", "The remaining notes are on the crystal's structure and ground state.", "The lowest calculated mixture of competing phases rests on the fitted energy of Fe, with which that metal's compounds are usually off by 0.1 eV for each of its atoms, and seldom by over 0.3. Alloys and other metal-rich compounds of Fe are left out in r²SCAN+U, and one of them might lower the mixture.", "Its opposed Fe moments are equal, as in an antiferromagnet, and it counts as ferrimagnetic only because no symmetry relates their sites.", "The electrons with a U may settle in several states, and this is the lowest that a search found in this cell."]}, "run_times": {"this_property": ["Our DFT code, r²SCAN+U single point with density of states (56 atoms, 3×3×3 k-mesh, 294-point k-mesh for the density of states, spin-polarised): 7.9 min on 16 vCPUs (AMD EPYC)."]}}